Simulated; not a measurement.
{"formula": "Au7Sn3", "space_group": "C2/m", "property": "orbital make-up of the electronic states", "method": {"name": "r²SCAN, with Löwdin's projections of the states", "program": "our DFT code", "known_error": "In our tests on 61 crystals, our DFT code and VASP agreed within 0.05 eV on a centre and 1 point on a share nine times in ten, but another choice of orbitals often changes a share by 10 to 60% of itself, and typically moves a centre by 0.1 eV, or by 0.3 for an early metal's d and 0.7 for a metal's p."}, "notes": ["Our DFT code projects the states on free atoms' orbitals, made orthogonal by Löwdin's method, and our own script averages over energy, so counts and shares are approximate.", "A shell's centre is the mean energy of the middle 80% of its filled states, over all its element's atoms, and its marks are the means around their 10% and 90% points. Its count includes its share of the bonds, so a formally empty shell has one too.", "Energies are from the Fermi level, and states are counted down to −12 eV, or −17 for Sn 5s and Sn 5p. A shell may have gaps between its marks, so its centre is a mean and needn't be a level. Weight in a distant band can pull a mark far out, and the centre too.", "Densities of states are of both spins, and are converged to about 5%, except beside narrow peaks and in dips. Those at the Fermi level are averaged over about 0.1 eV, so beside a steep edge they take in its tail.", "The rest of the states lies in shells that aren't named, such as most elements' outer s, or in no orbital, as between the atoms. Most metals' empty p shells aren't projected on, so their neighbours' counts and shares take in part of that weight.", "These states are calculated without spin–orbit coupling, which would split Au 5d and Sn 5p."], "structure": {"cell": {"a": 19.816, "b": 3.769, "c": 5.578, "beta": 101.43}, "sites": [["Au", "2a", 0, 0, 0], ["Au", "4i", 0.1844, 0, 0.7028], ["Au", "4i", 0.3938, 0, 0.6749], ["Au", "4i", 0.4133, 0, 0.1816], ["Sn", "2c", 0, 0, 0.5], ["Sn", "4i", 0.2068, 0, 0.21]], "relaxed_in": "r²SCAN", "starting_structure": "a calculated one from the Alexandria database"}, "values": {"filled_shells": {"Au 5d": {"electrons_per_atom": 9.7, "centre_eV": -4.57, "lower_mark_eV": -6.1, "upper_mark_eV": -2.9}, "Sn 5s": {"electrons_per_atom": 1.7, "centre_eV": -7.08, "lower_mark_eV": -9.9, "upper_mark_eV": -1.5}, "Sn 5p": {"electrons_per_atom": 2.6, "centre_eV": -3.91, "lower_mark_eV": -7.2, "upper_mark_eV": -0.6}}, "states_at_the_fermi_level_per_eV_per_atom": 0.35, "mean_states_per_eV_per_atom_in_ranges_from_the_fermi_level": {"−1.5 to 0 eV": 0.36, "−0.3 to 0 eV": 0.36, "0 to 0.3 eV": 0.35, "0 to 1.5 eV": 0.33}, "shares_at_the_fermi_level_percent": {"Sn 5p": 40, "Au 5d": 20, "Sn 5s": 8, "the rest": 32}, "states_at_the_fermi_level_per_eV_per_atom_of_its_element": {"Au 5d": 0.1, "Sn 5s": 0.094, "Sn 5p": 0.47}}, "ground_state": {"method": "r²SCAN", "program": "our DFT code", "energy_above_hull_meV_per_atom": 50, "magnetic_order": "none"}, "notes_on_the_results": {"notes": ["Within 1.5 eV of the Fermi level the density of states, per eV and atom and averaged over about 0.1 eV, is highest (0.39) at −0.75 eV. Within 1.5 eV of the Fermi level it is lowest (0.28) at +0.85 eV."]}, "run_times": {"this_property": ["Our DFT code, r²SCAN single point with density of states (10 atoms, 700 k-points, 3,888-point k-mesh for the density of states): 1.9 min on 16 vCPUs (Intel Xeon)."]}}